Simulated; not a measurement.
{"reaction": "[Ru(C₆H₅N₃)(H₂O)₅]³⁺ + e⁻ ⇌ [Ru(C₆H₅N₃)(H₂O)₅]²⁺", "what": "Reduction of Ru(III) with 1 × benzotriazole, at a net charge of +3, to Ru(II), with no proton", "ligand": {"name": "benzotriazole", "as_a_neutral_molecule": "C₆H₅N₃", "SMILES_without_its_movable_protons,_and_with_its_donors_numbered": "c12ccccc1[n-:1][n:2][n:3]2"}, "about": "An equilibrium in water at 25 °C and infinite dilution, of the sort that decides what wet etches, cleans and polishes dissolve and keep in solution. A complex here has one central atom, and is given in its lowest form found, with whatever number of bound waters that has. Ions and ligands are crossed to fill series, so many of these species would really precipitate, polymerise or react further, or form too slowly to be seen, and none of that is considered.", "series": ["Reduction of M(III) with 1 × benzotriazole, at a net charge of +3, to M(II), with no proton", "Reduction of Ru(III) with 1 × L, at a net charge of +3, to Ru(II), with no proton", "Reduction of Ru(III) with n × benzotriazole, at a net charge of +3, to Ru(II), with no proton", "Reduction of Ru(III) with 1 × benzotriazole, at a net charge of q, to Ru(II), with no proton"], "method": {"solvent": "There are two models of the water, both inside a continuum. The fuller one gives each solute 12 explicit outer waters, beyond any that are bound to its centre. The other has no outer waters. The continuum has no hydrogen bonds, and hydrates small or highly charged ions too weakly, so without outer waters a reaction that neutralises charge is often too favourable by many powers of ten.", "structures": "The learned potential OrbMol-v2, with a cheap continuum and corrections from DFT, searched the number of bound waters, the donors, the protons' places, the shape and the conformation. The lowest forms were then relaxed in B3LYP-D4 by PySCF, in C-PCM water with SMD's radii, with def2-SVP on H to F, def2-TZVP on heavier atoms (less the main groups' f functions), and diffuse functions on N, chalcogens and halogens. They were ranked by their free energy in ωB97M-V, the main method, less 8 kJ/mol for each bound water, which is our estimate of its gain from outer waters. The lowest was given outer waters, as were any close second and any likely form with one or two more bound waters, which may last only among outer ones. The lowest of those was then taken, by that method and the potential's vibrations, or by DFT's own where those were in doubt. It's used in every method. The model with no outer waters uses the form from which that cluster was begun, which needn't be its own lowest. Except under its clusters, a species is described below as it is with no outer waters.", "outer_waters": "The learned potential searched about 250 arrangements of the outer waters on that form, and B3LYP-D4 relaxed the whole of the likeliest cluster in which the solute keeps its protons and ligands. Its vibrations are from one-sided differences of DFT's forces, less the potential's estimate of their anharmonic error. A solute X has the chemical potential of X(H₂O)₁₂, less that of (H₂O)₁₂ at a twelfth of the liquid's concentration. One minimum so stands for the liquid's many arrangements. Bound waters may come off as it relaxes, which leaves more than 12 outer ones, and those further ones are subtracted at water's own chemical potential. The solute's conformation isn't searched again among the waters, so it may keep an inner hydrogen bond that they would really open. A free ligand, or an ion with only water's ligands, usually has the mean of two or three independent searches. Any CCSD(T) value with outer waters is ωB97M-V's, plus what CCSD(T) changes in the reaction without them, in which each proton is for this counted as H₃O⁺ less H₂O. There is none if a species has another form among the waters.", "free_energies": "All methods share the terms for nuclear motion: a rigid rotor with B3LYP-D4's unscaled harmonic vibrations, from differences of its forces, with Grimme's free-rotor entropy for modes under about 100 cm⁻¹. Small imaginary wavenumbers, which waters' nearly free turns often give, count as real. The terms include the spin's multiplicity and the symmetry number, which for a complex and its clusters is that of its donors on the nearest ideal polyhedron, halved if it's chiral and its ligand isn't. A linear complex has the whole molecule's, if that is larger. Other forms, conformers and orbital degeneracy aren't counted. Solutes are at 1 mol/L, and water is the pure liquid.", "energies": "Final energies are single points by PySCF, in the def2-TZVPD basis with density fitting, in SMD's continuum of water at 25 °C, with SMD18's radii for Br and I and at least 2 Å for each metal. Elements past Kr have def2's scalar-relativistic core potentials, and there is no other relativity, no spin–orbit coupling and no counterpoise correction. The second continuum is C-PCM, with 1.2 times the van der Waals radii (1.32 Å for H, and at least 2.4 Å for metals) and no surface tensions. The values in a vacuum are on the same structures. There most ions with two or more negative charges don't bind their last electrons, which only the basis holds in. Open shells are unrestricted. Several fillings of the centre's open shell were tried where its levels lie close. ", "water": "With outer waters, a water molecule's chemical potential is the step from (H₂O)₁₂ to (H₂O)₁₃, by the means of about 16 searches of each. Without them, it's that of one molecule in the continuum, at 55.34 mol/L.", "protons": "With outer waters, the proton's chemical potential is calculated, as the step from (H₂O)₁₂ to H⁺(H₂O)₁₂. Without them it isn't calculated: its hydration free energy is −1112.5 kJ/mol, which Tissandier and colleagues derived from measurements (as given by Kelly, Cramer and Truhlar, J. Phys. Chem. B 111, 408).", "electrons": "The electron is at the standard hydrogen electrode, with H₂ gas at 1 bar calculated in the same method.", "properties": "Charges, spins and Wiberg's bond orders are of ωB97M-V's orbitals in SMD, in intrinsic atomic orbitals that are built on the free atoms' Hartree–Fock orbitals. The frontier levels are that calculation's too, where the lowest empty one is often a diffuse state, and the dipole is about the centre of mass.", "tests": "Of 464 species that were searched again with twice the starts, 13 came out over 14 kJ/mol lower with outer waters, which is 2.5 powers of ten in a constant, and 13 as much higher. The largest fall was 25 kJ/mol. Of 925 searches of outer waters on ions that had several, 1 ended over 25 kJ/mol above their middle one, or the lower of two. Such a stray is left out, but wouldn't be noticed in a complex with a ligand, which nearly always has only one. In 189 reactions with no outer waters, ωB97M-V/def2-QZVPPD was 2.9 kJ/mol from the main method on average (4.2% of their free energies' mean size). In 189 reactions with no outer waters, ωB97M-V by Psi4 was 0.9 kJ/mol from the main method on average (1.3% of their free energies' mean size).", "runs": "The runs below include those on rival forms, whose warnings needn't apply to the forms that are used."}, "doubts": ["Some of these results are doubtful; see the notes after them."], "results": [{"model": "with 12 outer waters", "equation": "[Ru(C₆H₅N₃)(H₂O)₅]³⁺ + e⁻ ⇌ [Ru(C₆H₅N₃)(H₂O)₅]²⁺", "known_error": "Against 76 potentials that were measured, or follow from measured constants, ωB97M-V's values with 12 outer waters were 0.20 V off on average (34% of their mean size), with a mean error of +0.12. The other methods' average misses were: PBE0-D3(BJ) 0.19, r²SCAN-D4 0.31, CCSD(T) 0.08 (on 12). Between like-charged cases that differ only in the ion or the ligand, the 104 changes were off by 35% of their measured mean size, and 96% of the 83 of 0.2 V or more had the right sign. Within one oxidation state, the 46 changes were off by 14% of their measured mean size, and 100% of the 35 of 0.2 V or more had the right sign. The check of ωB97M-V, whose marks were 0.3 V, 50% and 85%, was passed. For the 11 with this case's charges, the mean error was +0.10, with a standard deviation of 0.11. For the 5 with this ion, the mean error was +0.05, with a standard deviation of 0.07. Too few have this ligand to give an error for those.", "scatter": "Independent searches of one solute's outer waters scatter by about 6 kJ/mol, which here is a standard deviation of about 0.08 in the value.", "standard potential against the hydrogen electrode, in V": {"ωB97M-V": 0.44, "PBE0-D3(BJ)": 0.49, "r²SCAN-D4": 0.23}, "agreement": "The 3 methods agree in sign, and span 0.26, or 59% of ωB97M-V's value. They share the structures and the model of the water, whose errors aren't in that spread."}, {"model": "with no outer waters", "equation": "[Ru(C₆H₅N₃)(H₂O)₅]³⁺ + e⁻ ⇌ [Ru(C₆H₅N₃)(H₂O)₅]²⁺", "known_error": "Against 76 potentials that were measured, or follow from measured constants, ωB97M-V's values with no outer waters were 0.47 V off on average (83% of their mean size), with a mean error of +0.43. The other methods' average misses were: PBE0-D3(BJ) 0.36, r²SCAN-D4 0.27, LC-ωPBE-D3(BJ) 0.44, CCSD(T) 0.29 (on 12). Between like-charged cases that differ only in the ion or the ligand, the 104 changes were off by 29% of their measured mean size, and 99% of the 83 of 0.2 V or more had the right sign. Within one oxidation state, the 46 changes were off by 18% of their measured mean size, and 100% of the 35 of 0.2 V or more had the right sign. The check of ωB97M-V, whose marks were 0.3 V, 50% and 85%, was missed. For the 11 with this case's charges, the mean error was +0.71, with a standard deviation of 0.29. For the 5 with this ion, the mean error was +0.47, with a standard deviation of 0.24. Too few have this ligand to give an error for those.", "standard potential against the hydrogen electrode, in V": {"ωB97M-V": 1.13, "PBE0-D3(BJ)": 0.86, "r²SCAN-D4": 0.69, "LC-ωPBE-D3(BJ)": 0.83}, "agreement": "The 4 methods agree in sign, and span 0.44, or 39% of ωB97M-V's value. They share the structures and the model of the water, whose errors aren't in that spread.", "in_another_continuum": {"ωB97M-V in C-PCM": 1.65}}], "free_energy's_parts_kJ_per_mol, with H₂ as the reductant": {"ωB97M-V energy in a vacuum": 111.2, "ωB97M-V SMD solvation": 916.6, "the protons' cited hydration": -1112.5, "B3LYP-D4 nuclear motion, with spin and symmetry": -24.6, "total with no outer waters": -109.3, "ωB97M-V change to the model with outer waters": 66.6, "total with 12 outer waters": -42.6}, "species": [{"species": "[Ru(C₆H₅N₃)(H₂O)₅]³⁺", "spin": "doublet", "spins_tried": ["doublet"], "ωB97M-V_⟨S²⟩": 0.754, "coordination_number": 6, "shape": "octahedral", "opposite_each_other": ["H₂O and H₂O", "H₂O and H₂O", "H₂O and ring N (like atom 1) of C₆H₅N₃"], "bonds_to_the_centre": [{"donor": "ring N (like atom 1) of C₆H₅N₃", "B3LYP-D4_lengths_Å": [2.01], "ωB97M-V_bond_orders": [0.52]}, {"donor": "H₂O", "B3LYP-D4_lengths_Å": [2.037, 2.04, 2.077, 2.079, 2.084], "ωB97M-V_bond_orders": [0.4, 0.4, 0.36, 0.36, 0.33]}], "ωB97M-V_charges_e": {"Ru": 1.4, "C₆H₅N₃": 0.38, "H₂O, on average": 0.24}, "ωB97M-V_spin_on_the_centre": 0.92, "the_ligands'_movable_protons_are_on": {"ring N (like atom 1)": 1}, "most_positive_proton": {"on": "O", "ωB97M-V_charge_e": 0.458, "B3LYP-D4_bond_length_Å": 0.975}, "ωB97M-V_levels_eV": {"highest filled": -9.519, "lowest empty": -2.104}, "ωB97M-V_dipole_D": 9.69, "ωB97M-V_SMD_solvation_energy_kJ_per_mol": -1725.8, "B3LYP-D4_zero_point_energy_kJ_per_mol": 628.0, "symmetry_number": 4, "searched": {"relaxations by the learned potential": 880, "constitutions ranked by DFT": 33, "forms that DFT began to relax": 17}, "B3LYP-D4_harmonic_wavenumbers_cm⁻¹": "54 61 91 95 123 157 160 166 174 178 186 198 206 212 226 234 263 265 283 331 388 404 438 443 445 447 472 501 555 558 572 581 606 639 656 685 721 761 778 793 802 811 832 863 889 917 923 995 1021 1038 1068 1134 1150 1201 1271 1314 1321 1348 1427 1432 1482 1542 1586 1595 1598 1622 1623 1648 1674 3200 3210 3227 3243 3548 3681 3690 3698 3703 3706 3758 3770 3775 3776 3780", "B3LYP-D4_atoms_Å": "Ru 0.000 0.000 0.000; C 0.237 -3.374 2.522; C 0.809 -4.161 3.532; C 1.947 -3.640 4.129; C 2.497 -2.390 3.736; C 1.928 -1.612 2.739; C 0.770 -2.128 2.131; N -0.055 -1.666 1.122; N -1.008 -2.534 0.885; N -0.849 -3.541 1.706; H 0.381 -5.122 3.820; H 2.441 -4.206 4.922; H 3.398 -2.032 4.239; H 2.352 -0.656 2.438; O 0.805 1.107 1.565; O 1.898 -0.400 -0.631; O -0.828 -1.015 -1.611; O 0.028 1.715 -1.184; O -1.883 0.518 0.579; H -1.504 -4.326 1.671; H 0.934 2.050 1.361; H 0.306 1.077 2.401; H 2.000 -0.987 -1.402; H 2.566 -0.661 0.029; H -1.223 -1.878 -1.381; H -0.220 -1.183 -2.354; H -0.360 1.643 -2.074; H 0.885 2.167 -1.282; H -2.625 0.192 0.038; H -2.126 0.404 1.516", "its_clusters_with_outer_waters": [{"hydrogen_bonds_given_to_the_outer_waters": 11, "hydrogen_bonds_taken_from_them": 1, "ωB97M-V_charge_on_them_e": 0.84, "B3LYP-D4_bonds_to_the_centre_Å": {"ring N (like atom 1) of C₆H₅N₃": [2.013], "H₂O": [2.057, 2.058, 2.064, 2.069, 2.078]}, "ωB97M-V_chemical_potential_less_that_with_no_outer_waters_kJ_per_mol": -91.2}], "the_first_cluster's_B3LYP-D4_atoms_Å": "Ru 0.000 0.000 0.000; C 1.144 -3.834 1.350; C 2.051 -4.770 1.870; C 3.309 -4.280 2.188; C 3.657 -2.916 1.998; C 2.759 -1.991 1.484; C 1.482 -2.477 1.161; N 0.355 -1.876 0.638; N -0.601 -2.756 0.506; N -0.154 -3.914 0.921; H 1.776 -5.816 2.011; H 4.058 -4.962 2.597; H 4.664 -2.590 2.266; H 3.024 -0.945 1.337; O 0.983 0.788 1.653; O 1.792 -0.029 -1.023; O -0.972 -0.734 -1.673; O -0.428 1.907 -0.645; O -1.770 0.003 1.048; H -0.803 -4.710 0.841; H 1.720 1.382 1.374; H 0.348 1.285 2.239; H 1.670 -0.005 -2.010; H 2.404 0.692 -0.722; H -1.614 -1.490 -1.607; H -0.377 -0.849 -2.452; H -1.189 1.975 -1.295; H 0.300 2.542 -0.915; H -2.589 0.103 0.488; H -1.761 0.670 1.787; O 0.920 -0.282 -3.511; H 0.428 0.496 -3.902; H 1.323 -0.768 -4.245; O -2.521 1.925 -2.251; H -3.055 2.734 -2.244; H -3.064 1.240 -1.791; O 1.262 3.934 -3.972; H 0.946 4.806 -4.261; H 2.075 3.782 -4.481; O -0.541 1.797 -4.320; H 0.017 2.594 -4.189; H -1.247 1.847 -3.643; O -1.581 3.863 1.185; H -1.187 3.255 0.527; H -0.974 4.618 1.221; O -2.598 -4.943 -0.057; H -2.622 -5.695 -0.670; H -3.329 -5.110 0.559; O -3.790 0.006 -0.689; H -4.712 0.106 -0.406; H -3.687 -0.934 -0.967; O -2.956 -2.524 -1.505; H -3.323 -2.825 -2.350; H -2.826 -3.339 -0.965; O 2.947 2.017 0.224; H 2.572 2.762 -0.303; H 3.876 2.229 0.400; O -1.131 1.793 2.901; H -1.339 2.667 2.495; H -1.341 1.842 3.865; O 1.416 3.693 -1.262; H 1.173 4.552 -0.884; H 1.435 3.824 -2.244; O -1.705 1.937 5.573; H -2.414 1.335 5.851; H -0.950 1.698 6.135"}, {"species": "[Ru(C₆H₅N₃)(H₂O)₅]²⁺", "spin": "singlet", "spins_tried": ["singlet"], "coordination_number": 6, "shape": "octahedral", "opposite_each_other": ["H₂O and H₂O", "H₂O and H₂O", "H₂O and ring N (like atom 1) of C₆H₅N₃"], "bonds_to_the_centre": [{"donor": "ring N (like atom 1) of C₆H₅N₃", "B3LYP-D4_lengths_Å": [2.004], "ωB97M-V_bond_orders": [0.49]}, {"donor": "H₂O", "B3LYP-D4_lengths_Å": [2.127, 2.131, 2.134, 2.134, 2.172], "ωB97M-V_bond_orders": [0.3, 0.3, 0.29, 0.29, 0.24]}], "ωB97M-V_charges_e": {"Ru": 0.91, "C₆H₅N₃": 0.24, "H₂O, on average": 0.17}, "the_ligands'_movable_protons_are_on": {"ring N (like atom 1)": 1}, "most_positive_proton": {"on": "O", "ωB97M-V_charge_e": 0.436, "B3LYP-D4_bond_length_Å": 0.972}, "ωB97M-V_levels_eV": {"highest filled": -8.188, "lowest empty": 0.204}, "ωB97M-V_dipole_D": 8.51, "ωB97M-V_SMD_solvation_energy_kJ_per_mol": -809.1, "B3LYP-D4_zero_point_energy_kJ_per_mol": 621.3, "symmetry_number": 4, "searched": {"relaxations by the learned potential": 660, "constitutions ranked by DFT": 27, "forms that DFT began to relax": 10}, "other_forms": [{"form": "[Ru(C₆H₅N₃)(H₂O)₅]²⁺", "spin": "singlet", "shape": "octahedral", "donors": {"ring N (like atom 2) of C₆H₅N₃": 1, "H₂O": 5}, "the_ligands'_movable_protons_are_on": {"ring N (like atom 1)": 1}, "free_energy_above_it_with_no_outer_waters_kJ_per_mol": {"ωB97M-V": 4.0, "PBE0-D3(BJ)": 0.4, "r²SCAN-D4": -5.9, "LC-ωPBE-D3(BJ)": 6.4}}], "B3LYP-D4_harmonic_wavenumbers_cm⁻¹": "49 60 78 99 128 130 132 140 145 161 166 170 174 184 194 222 225 235 275 343 363 385 394 398 403 453 468 511 556 565 571 575 598 599 604 653 657 696 703 710 730 763 776 799 800 890 915 993 1021 1033 1056 1136 1149 1158 1258 1300 1318 1349 1426 1431 1482 1540 1592 1600 1601 1609 1615 1646 1676 3193 3204 3220 3239 3584 3704 3711 3728 3730 3736 3785 3786 3799 3802 3808", "B3LYP-D4_atoms_Å": "Ru 0.000 0.000 0.000; C -0.680 -2.669 3.196; C -0.761 -2.987 4.562; C -0.508 -1.947 5.444; C -0.189 -0.637 4.995; C -0.110 -0.326 3.646; C -0.363 -1.373 2.741; N -0.372 -1.424 1.359; N -0.669 -2.636 0.969; N -0.855 -3.389 2.052; H -1.007 -3.994 4.902; H -0.557 -2.137 6.519; H -0.001 0.143 5.736; H 0.133 0.678 3.300; O -1.726 -0.590 -1.095; O 1.776 0.595 1.022; O -1.089 1.495 1.063; O 0.361 1.536 -1.493; O 1.162 -1.422 -1.081; H -1.097 -4.374 1.943; H -2.001 -1.504 -0.902; H -2.508 -0.044 -0.909; H 2.483 0.885 0.421; H 1.638 1.340 1.630; H -1.518 2.135 0.471; H -1.799 1.162 1.637; H 1.187 2.031 -1.360; H 0.405 1.208 -2.406; H 1.064 -1.353 -2.046; H 0.904 -2.336 -0.865", "forms_compared_with_outer_waters": {"about": "Each is from its own search, and as DFT left it. Their free energies are by ωB97M-V and the learned potential's vibrations, and are unsure by about 10 kJ/mol. ", "forms": [{"form": "[Ru(C₆H₅N₃)(H₂O)₅]²⁺", "spin": "singlet", "shape": "octahedral", "donors": {"ring N (like atom 1) of C₆H₅N₃": 1, "H₂O": 5}, "the_ligands'_movable_protons_are_on": {"ring N (like atom 1)": 1}, "free_energy_kJ_per_mol": 0}, {"form": "[Ru(C₆H₅N₃)(H₂O)₅]²⁺", "spin": "singlet", "shape": "octahedral", "donors": {"ring N (like atom 2) of C₆H₅N₃": 1, "H₂O": 5}, "the_ligands'_movable_protons_are_on": {"ring N (like atom 1)": 1}, "free_energy_kJ_per_mol": 8}]}, "its_clusters_with_outer_waters": [{"hydrogen_bonds_given_to_the_outer_waters": 10, "hydrogen_bonds_taken_from_them": 4, "ωB97M-V_charge_on_them_e": 0.51, "B3LYP-D4_bonds_to_the_centre_Å": {"ring N (like atom 1) of C₆H₅N₃": [2.012], "H₂O": [2.134, 2.135, 2.15, 2.164, 2.189]}, "ωB97M-V_chemical_potential_less_that_with_no_outer_waters_kJ_per_mol": -31.6}], "the_first_cluster's_B3LYP-D4_atoms_Å": "Ru 0.000 0.000 0.000; C -0.582 -2.616 3.269; C -0.818 -2.874 4.631; C -0.939 -1.763 5.450; C -0.829 -0.439 4.943; C -0.600 -0.186 3.600; C -0.480 -1.305 2.755; N -0.274 -1.426 1.393; N -0.234 -2.698 1.087; N -0.412 -3.423 2.187; H -0.899 -3.893 5.012; H -1.123 -1.905 6.518; H -0.929 0.399 5.637; H -0.519 0.826 3.210; O -1.488 -0.862 -1.314; O 1.437 0.924 1.279; O -1.494 1.225 0.909; O 0.310 1.553 -1.511; O 1.527 -1.223 -0.894; H -0.544 -4.454 2.082; H -1.426 -1.850 -1.419; H -1.374 -0.495 -2.224; H 2.345 0.713 0.968; H 1.384 1.915 1.232; H -1.536 2.123 0.503; H -2.381 0.812 0.792; H 1.243 1.889 -1.559; H 0.063 1.222 -2.407; H 1.458 -1.352 -1.884; H 1.513 -2.119 -0.516; O -3.607 -0.403 0.310; H -4.433 -0.087 -0.087; H -3.000 -0.605 -0.443; O -1.164 -3.533 -1.393; H -1.939 -4.051 -1.069; H -0.639 -3.387 -0.571; O 2.820 2.538 -1.333; H 3.329 1.770 -0.980; H 3.324 2.879 -2.087; O 1.465 3.615 0.907; H 2.011 3.463 0.107; H 0.573 3.810 0.551; O 1.349 -1.619 -3.524; H 2.184 -1.555 -4.011; H 1.026 -2.556 -3.636; O 0.272 -4.073 -3.628; H 0.892 -4.800 -3.467; H -0.257 -3.987 -2.795; O -0.622 0.210 -3.653; H -1.007 0.449 -4.510; H 0.092 -0.453 -3.821; O -3.098 -4.868 0.024; H -3.423 -4.131 0.608; H -3.888 -5.327 -0.299; O -3.751 -2.810 1.655; H -4.621 -2.869 2.078; H -3.750 -1.940 1.188; O -1.135 -6.025 1.599; H -0.519 -6.530 1.047; H -1.858 -5.740 0.990; O -1.064 3.582 -0.353; H -1.652 4.182 -0.836; H -0.640 2.994 -1.022; O 3.705 0.249 -0.132; H 3.116 -0.448 -0.501; H 4.548 -0.176 0.084"}], "notes_on_the_results": {"doubts": ["[Ru(C₆H₅N₃)(H₂O)₅]³⁺: In a cluster with outer waters: It has an imaginary wavenumber of 102i cm⁻¹, which was counted as real, so it may not be a minimum."]}, "run_times": ["a search by a learned potential (OrbMol-v2, with a cheap continuum), with single points by B3LYP-D4 in C-PCM water in PySCF, 3 runs (30 to 33 atoms): 623 to 745 s each on 16 vCPUs (AMD EPYC).", "relaxation of the likeliest forms by B3LYP-D4 in C-PCM water, in PySCF, 5 runs (30 atoms): 201 to 3,521 s each on 16 vCPUs (AMD EPYC).", "a search by a learned potential (OrbMol-v2, with a cheap continuum), with single points and forces by B3LYP-D4 in C-PCM water in PySCF, 4 runs (30 atoms): 703 to 932 s each on 16 vCPUs (AMD EPYC).", "a search by a learned potential (OrbMol-v2, with a cheap continuum), with single points by B3LYP-D4 in C-PCM water in PySCF (3 atoms): 18 s on 8 vCPUs (AMD EPYC).", "relaxation of the likeliest forms by B3LYP-D4 in C-PCM water, in PySCF (3 atoms): 17 s on 4 vCPUs (AMD EPYC).", "vibrations by B3LYP-D4 in C-PCM water, in PySCF, 2 runs (2 to 3 atoms): 5 to 7 s each on 4 vCPUs (AMD EPYC).", "def2-TZVPD single points in PySCF, in four functionals in SMD water, and in ωB97M-V also in C-PCM and a vacuum, 2 runs (2 to 3 atoms): 5 to 11 s each on 4 vCPUs (AMD EPYC).", "def2-TZVPD single points in PySCF, in four functionals in SMD water, and in ωB97M-V also in C-PCM and a vacuum, 11 runs (30 atoms): 908 to 1,593 s each on 8 vCPUs (AMD EPYC, Intel Xeon).", "vibrations by B3LYP-D4 in C-PCM water, in PySCF (30 atoms): 1,100 s on 32 vCPUs (Intel Xeon).", "a search of outer waters by a learned potential (OrbMol-v2, with a cheap continuum), 3 runs (66 atoms): 897 to 1,976 s each on 32 vCPUs (AMD EPYC, Intel Xeon).", "relaxation with outer waters by B3LYP-D4 in C-PCM water, in PySCF, 3 runs (66 atoms): 913 to 2,561 s each on 32 vCPUs (AMD EPYC).", "vibrations with outer waters by B3LYP-D4 in C-PCM water, in PySCF, 10 runs (66 atoms): 3,074 to 9,860 s each on 32 vCPUs (AMD EPYC, Intel Xeon).", "def2-TZVPD single points in PySCF, in three functionals in SMD water, 3 runs (66 atoms): 1,463 to 2,490 s each on 32 vCPUs (AMD EPYC, Intel Xeon).", "vibrations by B3LYP-D4 in C-PCM water, in PySCF, 2 runs (30 atoms): 1,359 to 1,609 s each on 16 vCPUs (AMD EPYC).", "relaxation by B3LYP-D4 in C-PCM water, in PySCF (2 atoms): 17 s on 4 vCPUs (AMD EPYC)."]}